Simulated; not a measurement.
{"formula": "LaPtAl11", "space_group": "C2/m", "property": "Bader charges", "method": {"name": "r²SCAN, with Bader's analysis of the density", "program": "our DFT code", "known_error": "In our tests on over 100 crystals, our DFT code's and VASP's mean charges of an element differed by 0.01 e in the median, and by about 0.3 e at most, in perchlorates, where our DFT code's match a calculation with all the electrons."}, "notes": ["Sites are numbered by element in the order of the structure's list, and are given only where an element's atoms differ by 0.05 e or more.", "A Bader charge is not an oxidation state: in a salt it's usually smaller, and in an alloy it also counts how the atoms share the space.", "Our own script averages the atoms' charges, and gives any maximum of the density on a bond between two like atoms of a non-metal or metalloid to those atoms.", "Electrons between the atoms, as in an electride, count as an atom's unless the density has a maximum there.", "The values leave out spin–orbit coupling."], "values": {"mean_charges_e": {"La": 1.28, "Pt": -4.01, "Al": 0.25}, "charges_of_unlike_sites_e": {"Al1": 0.74, "Al2": -0.09, "Al3": 0.16, "Al4": 0.38}, "mean_basin_volumes_Å3": {"La": 22.3, "Pt": 34.0, "Al": 15.4}}, "structure": {"cell": {"a": 5.194, "b": 12.75, "c": 7.244, "beta": 110.06}, "sites": [["La", "2a", 0, 0, 0], ["Pt", "2d", 0, 0.5, 0.5], ["Al", "2c", 0, 0, 0.5], ["Al", "4e", 0.25, 0.25, 0], ["Al", "8j", 0.1111, 0.3896, 0.2293], ["Al", "8j", 0.1745, 0.1771, 0.3572]], "relaxed_in": "r²SCAN", "starting_structure": "a calculated one from the Alexandria database"}, "ground_state": {"method": "r²SCAN", "program": "our DFT code", "energy_above_hull_meV_per_atom": 79, "magnetic_order": "none"}, "run_times": {"this_property": ["Our DFT code, r²SCAN single point with Bader charges (13 atoms, 450 k-points): 16 s on 16 vCPUs (AMD EPYC)."]}}